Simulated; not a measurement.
{"material": "Two layers of InSe, parallel, at +1% biaxial strain", "series": ["Two layers of InSe, parallel: the biaxial strain changes"], "method": "Plane-wave PAW DFT in VASP, with static nuclei and a dipole correction, for a free-standing stack. It's relaxed in r²SCAN+rVV10 at 380 eV and 9×9 k-points, and again in each of rev-vdW-DF2, optB86b-vdW and LDA, on that method's own lattice. The lattice is the lone layer's, with the stated strain (positive is tensile). HSE06-D3(BJ) gives single points on the r²SCAN+rVV10 structures, at 350 eV and 6×6 k-points. Levels are generalised Kohn–Sham ones, on the mesh and the lines of symmetry, or for HSE06 on its mesh and at the main method's edges and valleys. Spin–orbit coupling is left out unless it's named, and starts with spin were tried in r²SCAN+rVV10. Each layer's type of structure is assumed, and it may never have been made in that form. The whole upper layer is shifted along the cell's long diagonal, and at each shift only its mean place in the plane is held. Each stacking keeps its symmetry, which in the hollows is threefold. Barriers and stresses are read from a Fourier series through those energies and slopes. Real bilayers switch by moving their walls, so the barrier gives no coercive field. The FFT grids are set by hand, so that compared runs share them, and VASP warns wherever one is under its accurate size.", "definitions": "In the eclipsed stacking the facing anions lie over each other, and the hollow ones are a third and two thirds of the cell's long diagonal from it. A stacking's letters are its planes' sites from the bottom, with capitals for the anions and a space between layers. Two layers are parallel if the sites run the same way from the first plane of each to its second. The binding energy is against the layers alone on the same lattice, per area of one interface, and a spacing is between the facing planes of atoms. The potential's step is the electrostatic potential in the vacuum above less that below, and so is positive where the dipole points up. An electron's vacuum level is that much higher below than above. The polarisation is the dipole per area, which is ε₀ times the step. The moved electrons are those that cross the middle of a gap as the layers are put together.", "known_errors": ["Against measurements, r²SCAN+rVV10's mean absolute error, as a share of their mean, is 16% for the steps of BN's and four dichalcogenides' parallel stacks of 2 to 6 layers (chiefly Wang et al., arXiv:2108.07659, and Cao et al., arXiv:2407.20303; 14 values, mostly too low; 18% in changes between like cases, with 13 of 16 the right way; mark met); 2.8% for a BN bilayer's steps up to 1.7 GPa (arXiv:2609.30491; 5 values, mostly too high; 13% in changes between like cases, with 10 of 10 the right way; mark met); 6% for the splittings at K between the layers of WSe₂ (2 values; 36% in changes between like cases, with 1 of 1 the right way; mark met); 7% for bilayers' shear modes (10 values, mostly too low; 29% in changes between like cases, with 4 of 4 the right way; mark met); 6% for their breathing modes (7 values, mostly too low; 48% in changes between like cases, with 5 of 5 the right way; mark met); 51% for a shear wall's width in WS₂ (Weston et al., arXiv:1911.12664, who don't define it; 1 value, too high; mark missed); 0.3% for hexagonal layers' lattice constants, against their bulk crystals' (11 values, mostly too high; 2.2% in changes between like cases, with 53 of 53 the right way; mark met); 1.6% for the distances between layers' middles, against their bulk crystals' (13 values, mostly too high; 3.4% in changes between like cases, with 67 of 67 the right way; mark met). The marks are our own, and were set beforehand.", "Barriers and binding energies weren't checked against measurements. In an early sample of these bilayers, the bridge's energy differs from the RPA's by 6% (40 cases, and 30% at worst) in r²SCAN+rVV10, and by 77% (40 cases, mostly above, and 124% at worst) in HSE06-D3(BJ). Neither the RPA nor HSE06-D3(BJ) has its own spacings, on which that energy depends steeply.", "The LDA has no long-range dispersion. Its binding energies in an early sample of bilayers differ from r²SCAN+rVV10's by 34% (144 cases, mostly below, and 50% at worst).", "In an early sample, Quantum ESPRESSO differs from VASP by 7% (47 cases, mostly below, and at worst −9.9 against +1.9 mV) in the step, and 11% (56 cases, mostly below, and 18% at worst) in the bridge's energy. Each such percentage is the sum of the differences' sizes over the sum of the values'. A later case can differ by more than the sample's worst.", "A Janus layer's own step differs between the codes through Quantum ESPRESSO's potentials, which were made for PBE. In one MoSSe layer its step is 11% under VASP's with PseudoDojo's and 5% over with SG15's, while harder potentials move VASP's by under 2%.", "Band edges and gaps weren't checked against measurements. These methods' gaps, HSE06's included, are usually under a free layer's quasiparticle gap."], "layers_from_the_bottom": [{"layer": "InSe", "structure": "of GaSe's type", "r²SCAN+rVV10": {"own_lattice_constant_A": 4.005, "strain_percent": 1.0, "size_of_its_own_step_V": 0.0}}], "symmetry": "The two hollow stackings are each other's mirror images, with the same energy and opposite dipoles. So only the first is listed, and the bridge and the eclipsed stacking have no vertical dipole.", "lattice_constant_A": {"r²SCAN+rVV10": 4.045, "rev-vdW-DF2": 4.075, "optB86b-vdW": 4.062, "LDA": 3.991}, "binding_energy_in_the_lower_hollow_meV_per_A2": {"r²SCAN+rVV10": 14.73, "LDA": 10.55}, "stackings": {"first hollow": {"sites": "AbbA BccB", "spacing_A": {"r²SCAN+rVV10": 3.104, "rev-vdW-DF2": 2.986, "optB86b-vdW": 2.985, "LDA": 2.843}, "potential's_step_mV": {"r²SCAN+rVV10": 3.5, "rev-vdW-DF2": -3.8, "optB86b-vdW": -4.5, "LDA": -7.8, "HSE06-D3(BJ)": 5.3}, "upward_force_left_on_the_upper_layer_eV_per_A_per_cell": {"HSE06-D3(BJ)": -0.094}, "electrons_moved_up_1e12_per_cm2": {"r²SCAN+rVV10": [0.26]}, "rise_of_the_mean_potential_at_the_atoms_between_the_layers_mV": {"r²SCAN+rVV10": 2.7, "rev-vdW-DF2": -4.8, "rev-vdW-DF2 with spin–orbit coupling": -5.0, "optB86b-vdW": -5.3, "LDA": -10.3, "HSE06": 4.9}, "shear_mode_of_rigid_layers_per_cm": {"r²SCAN+rVV10": 13.1, "optB86b-vdW": 13.6, "LDA": 14.8}, "breathing_mode_of_rigid_layers_per_cm": {"r²SCAN+rVV10": 22.9, "rev-vdW-DF2": 23.4, "optB86b-vdW": 23.6, "LDA": 25.2}, "gap_eV": {"r²SCAN+rVV10": 1.347, "rev-vdW-DF2": 0.8, "rev-vdW-DF2 with spin–orbit coupling": 0.783, "optB86b-vdW": 0.873, "LDA": 0.899, "HSE06": 1.681}, "valence_and_conduction_edges_against_the_vacuum_above_eV": {"r²SCAN+rVV10": [-5.884, -4.538], "rev-vdW-DF2": [-5.801, -5.001], "rev-vdW-DF2 with spin–orbit coupling": [-5.775, -4.992], "optB86b-vdW": [-5.775, -4.902], "LDA": [-5.746, -4.847], "HSE06": [-6.097, -4.416]}, "their_places": {"r²SCAN+rVV10": ["0.15 of the way from Γ to K, with 51% and 49% on the layers from the bottom", "Γ, with 48% and 52% on the layers from the bottom"], "rev-vdW-DF2 with spin–orbit coupling": ["0.19 of the way from Γ to K, with 50% and 50% on the layers from the bottom", "Γ, with 48% and 52% on the layers from the bottom"], "HSE06": ["0.15 of the way from Γ to K, with 51% and 49% on the layers from the bottom", "Γ, with 48% and 52% on the layers from the bottom"]}}, "bridge": {"sites": "midway between the hollows", "energy_over_the_first_hollow_meV_per_cell": {"r²SCAN+rVV10": 20.26, "LDA": 23.04, "HSE06-D3(BJ)": 31.11}, "spacing_A": {"r²SCAN+rVV10": 3.249, "LDA": 3.006}, "upward_force_left_on_the_upper_layer_eV_per_A_per_cell": {"HSE06-D3(BJ)": -0.091}}, "eclipsed": {"sites": "AbbA AbbA", "energy_over_the_first_hollow_meV_per_cell": {"r²SCAN+rVV10": 90.48, "LDA": 87.46, "HSE06-D3(BJ)": 143.79}, "spacing_A": {"r²SCAN+rVV10": 3.891, "rev-vdW-DF2": 3.771, "optB86b-vdW": 3.761, "LDA": 3.719}, "upward_force_left_on_the_upper_layer_eV_per_A_per_cell": {"HSE06-D3(BJ)": -0.079}}}, "sliding_between_the_hollows": {"change_in_the_step_from_the_first_to_the_second_mV": {"r²SCAN+rVV10": -7.0, "rev-vdW-DF2": 7.5, "optB86b-vdW": 8.9, "LDA": 15.6, "HSE06-D3(BJ)": -10.5}, "half_the_change_in_polarisation_pC_per_m": {"r²SCAN+rVV10": 0.031, "rev-vdW-DF2": 0.033, "optB86b-vdW": 0.039, "LDA": 0.069, "HSE06-D3(BJ)": 0.047}, "methods_agree_on_that_change's_sign": "no", "barrier_from_the_lower_hollow_meV_per_cell": {"r²SCAN+rVV10": 20.26, "LDA": 23.04}, "barrier_from_the_lower_hollow_meV_per_A2": {"r²SCAN+rVV10": 1.43, "LDA": 1.67}, "largest_shear_stress_out_of_the_lower_hollow_MPa": {"r²SCAN+rVV10": 311.0, "LDA": 370.0}}, "lone_wall_between_opposite_domains": {"model": "These are worked out from each method's sliding curve and the layer's stiffness, by the continuum Frenkel–Kontorova model of two flat sheets that share the strain, and not from a cell with a wall in it. A shear wall runs along the slip, and a tensile one across it. The width is the slip over its steepest gradient.", "layer's_C11_and_C12_N_per_m": {"r²SCAN+rVV10": [56.5, 15.6], "rev-vdW-DF2": [48.7, 12.1], "optB86b-vdW": [49.5, 12.5], "LDA": [54.0, 14.4]}, "shear_wall's_energy_eV_per_nm": {"r²SCAN+rVV10": 0.666, "optB86b-vdW": 0.652, "LDA": 0.707}, "shear_wall's_width_nm": {"r²SCAN+rVV10": 3.49, "optB86b-vdW": 3.25, "LDA": 3.14}, "tensile_wall's_energy_eV_per_nm": {"r²SCAN+rVV10": 1.107, "optB86b-vdW": 1.067, "LDA": 1.167}, "tensile_wall's_width_nm": {"r²SCAN+rVV10": 5.8, "optB86b-vdW": 5.32, "LDA": 5.18}}, "r²SCAN+rVV10_along_the_long_diagonal": {"shift_from_the_eclipsed_stacking_A": [0.0, 1.168, 2.335, 2.919, 3.503], "energy_meV_per_cell": [90.48, 58.73, 0.0, 11.56, 20.26], "spacing_A": [3.891, 3.561, 3.104, 3.18, 3.249], "potential's_step_mV": [0.0, 1.4, 3.5, 2.7, 0.0]}, "r²SCAN+rVV10_structure_in_the_first_hollow": {"cell_A": [[3.5032, -2.0226, 0.0], [3.5032, 2.0226, 0.0], [0.0, 0.0, 28.0]], "fractional_positions": {"Se": "0.0000 0.0000 0.2551; 0.0000 0.0000 0.4446; 0.3333 0.3333 0.5554; 0.3333 0.3333 0.7449", "In": "0.3333 0.3333 0.3000; 0.3333 0.3333 0.3997; 0.6667 0.6667 0.6003; 0.6667 0.6667 0.6999"}}, "run_times": ["r²SCAN+rVV10 relaxation in VASP, 8 runs (4 to 8 atoms): 91 to 689 s each on 8 vCPUs (AMD EPYC, Intel Xeon).", "r²SCAN+rVV10 relaxation in VASP, 4 runs (8 atoms): 549 to 700 s each on 16 vCPUs (AMD EPYC, Intel Xeon).", "r²SCAN+rVV10 single point and bands in VASP (8 atoms): 381 s on 16 vCPUs (AMD EPYC).", "r²SCAN+rVV10 single points in VASP (8 atoms): 907 s on 8 vCPUs (Intel Xeon).", "rev-vdW-DF2 relaxation in VASP, 10 runs (4 to 8 atoms): 53 to 521 s each on 8 vCPUs (AMD EPYC, Intel Xeon).", "rev-vdW-DF2 single point and bands in VASP (8 atoms): 156 s on 16 vCPUs (AMD EPYC).", "rev-vdW-DF2 single point and bands with spin–orbit coupling in VASP (8 atoms): 496 s on 32 vCPUs (AMD EPYC).", "rev-vdW-DF2 single points in VASP (8 atoms): 683 s on 8 vCPUs (AMD EPYC).", "optB86b-vdW relaxation in VASP, 10 runs (4 to 8 atoms): 62 to 401 s each on 8 vCPUs (AMD EPYC, Intel Xeon).", "optB86b-vdW single point and bands in VASP (8 atoms): 169 s on 16 vCPUs (AMD EPYC).", "optB86b-vdW single points in VASP (8 atoms): 417 s on 8 vCPUs (Intel Xeon).", "LDA relaxation in VASP, 10 runs (4 to 8 atoms): 20 to 472 s each on 8 vCPUs (AMD EPYC, Intel Xeon).", "LDA single point and bands in VASP (8 atoms): 130 s on 16 vCPUs (AMD EPYC).", "LDA single points in VASP (8 atoms): 501 s on 8 vCPUs (AMD EPYC).", "HSE06-D3(BJ) single point in VASP, 3 runs (8 atoms): 701 to 880 s each on 32 vCPUs (AMD EPYC, Intel Xeon).", "r²SCAN+rVV10 single points with spin in VASP (8 atoms): 651 s on 8 vCPUs (AMD EPYC).", "r²SCAN+rVV10 single points of the layers, together and alone, in VASP (8 atoms): 376 s on 8 vCPUs (Intel Xeon)."]}